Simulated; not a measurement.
{"formula": "SrMgSi", "space_group": "Pnma", "property": "point defect", "of": {"defect": "interstitial Mg"}, "method": {"name": "HSE06 supercell at one k-point, with the atoms held where r²SCAN left them after a search in PBEsol, and corrected for its size", "program": "VASP 6.6.1, with our DFT code for the band gap and the permittivities, and pydefect 0.10.1 for the correction"}, "notes": ["Only its likeliest places were calculated, so a lower one may have been missed. Only the nearest neighbours are listed, so longer bonds may be left out.", "A shallow level's depth isn't the hybrid's own, since the model takes its mass and permittivity from the study in r²SCAN.", "The remaining notes are on the crystal's structure and ground state.", "A real form can lie above another if it is made at high pressure or temperature. DFT can also misrank two forms, as r²SCAN puts rutile above anatase, and hcp Co above bcc."], "caution": "Some of these results are doubtful; see the notes after them.", "structure": {"cell": {"a": 7.82, "b": 4.597, "c": 8.476}, "sites": [["Sr", "4c", 0.0139, 0.25, 0.1843], ["Mg", "4c", 0.1427, 0.25, 0.5646], ["Si", "4c", 0.2824, 0.25, 0.8923]], "relaxed_in": "r²SCAN", "starting_structure": "a calculated one from the Materials Project"}, "values": {"host_band_gap_eV": 0.35, "stable_charges": [2, 1, 0], "further_charges_may_be_stable": true, "transition_levels": [{"charges": "+2/+1", "above_valence_band_eV": 0.32, "below_conduction_band_eV": 0.03, "kind": "shallow donor"}, {"charges": "+1/0", "above_valence_band_eV": 0.35, "below_conduction_band_eV": 0.0, "kind": "shallow donor"}]}, "ground_state": {"method": "r²SCAN", "program": "our DFT code", "energy_above_hull_meV_per_atom": 12, "magnetic_order": "none"}, "notes_on_the_results": {"notes": ["Charges from +2 to 0 were calculated, in a supercell of 48 atoms whose images lie 11.5 Å apart. There, at one mean-value k-point, away from Γ, VASP relaxed six defect structures with PBEsol, and then, with r²SCAN, the best at each charge that the defect held. A relaxation stops, often at its first step in the second functional, once it is predicted to gain under 4 meV more in the first or 8 meV in the second, and that gain is counted. One that runs out of steps may have up to 50 meV left. The size correction (after Kumagai and Oba) uses a static permittivity of 24 to 30 by axis, from our DFT code's perturbation theory with r²SCAN. That functional gives this crystal a direct gap of only 0.27 eV, so the permittivity is a rough one, from a coarse k-mesh that avoids the points of high symmetry.", "VASP then ran HSE06 on two of the defect's structures and on the perfect cell, with the atoms held. Those are the states that were stable in r²SCAN or might become so, and the hybrid hasn't tested any other charge. The valence-band top is the perfect cell's highest level, moved by r²SCAN's step from its k-point to the true top, and the gap of 0.4 eV is HSE06's by our DFT code.", "As the Fermi level rises through the gap, the defect's charge goes from +2 to +1, then 0. (+2/+1) is shallow: no deeper state of its electron was found, and a hydrogen-like model with a calculated band mass of 0.4 free-electron masses binds it by roughly 0.032 eV. (+1/0) is shallow: no deeper state of its electron was found, and a hydrogen-like model with a calculated band mass of 0.4 free-electron masses binds it by under 0.01 eV. No negative state was found to be stable in the gap.", "Counting from the valence-band top, the study from r²SCAN's energies, in the same gap, has (+2/+1) shallow, about 0.032 eV from the conduction-band bottom by a hydrogen-like model; (+1/0) shallow, under 0.01 eV from the conduction-band bottom by a hydrogen-like model.", "At a charge of +2, it has 1 Mg at 2.61 Å, 4 Si at 2.63 to 3.06 Å and 3 Sr at 2.90 to 2.94 Å.", "In HSE06 some of the charge is in a band at a charge of +1, so that state is left out.", "No run was made at a negative charge, since the search stops where PBEsol shows no level of the defect's own for more electrons, so such a state isn't ruled out.", "These further numbers aren't settled. A state at a charge of +1 isn't counted, since some of the charge is in a band. If it is counted, then by HSE06's own states, at +2 and +1, (+2/+1) lies 0.04 eV inside the conduction band. The energy of so spread an electron depends on the cell. At its one k-point, the perfect crystal's lowest empty level lies 0.43 eV above the conduction-band bottom, and the electron gains up to 0.11 eV by exchange with itself.", "The remaining notes are on the crystal's structure and ground state.", "The crystal lies 12 meV per atom above another structure of this formula, one built by analogy with a form of BaMgSi, in space group P4/nmm.", "In r²SCAN, a gap as narrow as this crystal's is often half the real one, or less."], "on_the_method": {"known_error": "This sort of defect wasn't checked systematically, but donors' levels deeper than 0.1 eV were 0.3 eV from measured ones on average, and anion vacancies' 0.5 eV."}}, "run_times": {"this_property": ["Our DFT code, r²SCAN single point (12 atoms, 45 k-points): 5 s on 4 vCPUs (AMD EPYC).", "Our DFT code, HSE06 single point with band energies, 2 runs (12 atoms, 54 k-points, bands at 4 k-points): 80 to 91 s each on 16 vCPUs (Intel Xeon).", "Our DFT code, r²SCAN single point with band energies (12 atoms, 72 k-points, bands at 4 k-points): 7 s on 4 vCPUs (AMD EPYC).", "Our DFT code, r²SCAN DFPT permittivity and Born charges with their ground state (12 atoms, 45 k-points): 98 s on 16 vCPUs (Intel Xeon).", "Our DFT code, r²SCAN DFPT Γ-point phonons with their ground state (12 atoms, 45 k-points): 7.0 min on 16 vCPUs (Intel Xeon).", "pydefect, finite-size charge corrections, 7 runs: 2 to 3 s each on 4 vCPUs, summing to 19 s.", "Its runs, timed or not, include those on the perfect crystal, and the semilocal search for the defect's structures."]}}